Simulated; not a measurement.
{"formula": "Ba2LaZn2TaO8", "space_group": "P4/mmm", "property": "electronic permittivity and Born charges", "method": {"name": "HSE06 perturbation theory, with the ions held, on the structure from r²SCAN", "program": "dft", "known_error": "In our tests of HSE06 on 19 crystals without moments, the electronic permittivity was typically 2% from the measured one, and at worst 35% too low."}, "notes": ["The indices and the reflectance, at normal incidence, hold well below the gap and above the vibrations, and the polarisability is by Clausius and Mossotti's relation.", "Tensors have x along a and y in the plane of a and b, and a Born tensor is that of the atom at its site's listed position, with a row for each direction of the field. An element's sites are numbered in the structure's order.", "The structure's stability wasn't tested in HSE06.", "The values leave out spin–orbit coupling.", "The remaining notes are on the crystal's structure and ground state.", "The gap of an oxide of Zn, Cd, In or tetravalent Sn in r²SCAN is often half the real one."], "caution": "Some of these results are doubtful; see the notes after them.", "values": {"electronic_permittivity": 4.33, "refractive_index": 2.08, "principal_refractive_indices": [2.08, 2.08, 2.08], "birefringence": 0.0, "reflectance_below_the_gap": 0.123, "electronic_polarisability_Å3_per_formula_unit": 24.2, "electronic_permittivity_tensor": [[4.33, 0, 0], [0, 4.33, 0], [0, 0, 4.33]], "born_charges_e": [{"site": "Ba", "mean": 2.78, "tensor": [[2.74, 0, 0], [0, 2.74, 0], [0, 0, 2.87]]}, {"site": "La", "mean": 4.17, "tensor": [[3.92, 0, 0], [0, 3.92, 0], [0, 0, 4.65]]}, {"site": "Zn", "mean": 2.27, "tensor": [[2.49, 0, 0], [0, 2.49, 0], [0, 0, 1.83]]}, {"site": "Ta", "mean": 7.36, "tensor": [[7.66, 0, 0], [0, 7.66, 0], [0, 0, 6.77]]}, {"site": "O1", "mean": -3.03, "tensor": [[-5.73, 0, 0], [0, -1.78, 0], [0, 0, -1.59]]}, {"site": "O2", "mean": -2.73, "tensor": [[-2.03, 0, 0], [0, -2.03, 0], [0, 0, -4.15]]}, {"site": "O3", "mean": -2.52, "tensor": [[-2.51, 0, 0], [0, -2.73, 0], [0, 0, -2.34]]}]}, "structure": {"cell": {"a": 4.037, "c": 11.829}, "sites": [["Ba", "2g", 0, 0, 0.3032], ["La", "1a", 0, 0, 0], ["Zn", "2h", 0.5, 0.5, 0.1579], ["Ta", "1d", 0.5, 0.5, 0.5], ["O", "2e", 0, 0.5, 0.5], ["O", "2h", 0.5, 0.5, 0.3351], ["O", "4i", 0, 0.5, 0.1316]], "relaxed_in": "r²SCAN", "starting_structure": "a calculated one from the Open Quantum Materials Database"}, "ground_state": {"method": "r²SCAN", "program": "dft", "energy_above_hull_meV_per_atom": 30, "magnetic_order": "none"}, "notes_on_the_results": {"notes": ["Where the gap without exact exchange is narrow or closed, as it is here, HSE06's electronic permittivity can be far off."]}, "run_times": {"this_property": ["HSE06 single point (14 atoms, 32 k-points): 9 s on 16 vCPUs (AMD EPYC).", "HSE06 DFPT permittivity and Born charges with their ground state (14 atoms, 32 k-points, further k-points of its own for the field's response): 1.9 min on 16 vCPUs (Intel Xeon).", "Together these used 33 vCPU-minutes."]}}